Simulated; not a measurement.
{"formula": "Sc2GeSb", "space_group": "Cmcm", "property": "Bader charges", "method": {"name": "r²SCAN, with Bader's analysis of the density", "program": "our DFT code", "known_error": "In our tests on over 100 crystals, our DFT code's and VASP's mean charges of an element differed by 0.01 e in the median, and by about 0.3 e at most, in perchlorates, where our DFT code's match a calculation with all the electrons."}, "notes": ["Sites are numbered by element in the order of the structure's list, and are given only where an element's atoms differ by 0.05 e or more.", "A Bader charge is not an oxidation state: in a salt it's usually smaller, and in an alloy it also counts how the atoms share the space.", "Our own script averages the atoms' charges, and gives any maximum of the density on a bond between two like atoms of a non-metal or metalloid to those atoms.", "Electrons between the atoms, as in an electride, count as an atom's unless the density has a maximum there.", "The values leave out spin–orbit coupling."], "values": {"mean_charges_e": {"Sc": 1.52, "Ge": -1.43, "Sb": -1.61}, "charges_of_unlike_sites_e": {"Sc1": 1.49, "Sc2": 1.55}, "mean_basin_volumes_Å3": {"Sc": 12.2, "Ge": 28.2, "Sb": 36.4}}, "structure": {"cell": {"a": 4.139, "b": 21.841, "c": 3.938}, "sites": [["Sc", "4c", 0, 0.0589, 0.25], ["Sc", "4c", 0, 0.3242, 0.25], ["Ge", "4c", 0, 0.4568, 0.25], ["Sb", "4c", 0, 0.1885, 0.25]], "relaxed_in": "r²SCAN", "starting_structure": "a calculated one from the Alexandria database"}, "ground_state": {"method": "r²SCAN", "program": "our DFT code", "energy_above_hull_meV_per_atom": 63, "magnetic_order": "none"}, "run_times": {"this_property": ["Our DFT code, r²SCAN single point with Bader charges (8 atoms, 528 k-points): 24 s on 4 vCPUs (AMD EPYC)."]}}